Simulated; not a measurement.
{"formula": "Ba2ZnSi2O7", "space_group": "C2/c", "property": "relaxed structure and ground state", "method": {"name": "r²SCAN+D3", "program": "dft", "in_general": "The crystal is relaxed with density functional theory in a plane-wave PAW code, using r²SCAN+D3, with spin. That is r²SCAN, a meta-GGA functional, with the D3(BJ) correction for dispersion forces. DFT starts from a learned potential's guess (PET-MAD or PET-OMat) where that lies near the starting structure, and from the starting structure too where the guess goes far. A few collinear magnetic orders are tried wherever a moment survives, and the relaxation keeps the starting symmetry unless such an order lowers it. All this is at 0 K, for perfectly ordered crystals, without zero-point energy, spin–orbit coupling or a Hubbard U. D3 adds an attraction between pairs of atoms, whose strength goes by their elements and their numbers of neighbours. It is used with Becke–Johnson damping and without its three-body term. D4 has one, but its pair terms differ too, since they depend on charges and have other fitted numbers. In the binding between layers, chains or molecules, that difference outweighed the triples in about half of 38 crystals that we compared. For some elements the pairs' strength can change abruptly with the number of neighbours, which put steps of up to 75 meV per atom in the energies of their measured crystals as we scaled the cells. Such steps turned up with Cr, Mn, Fe, Co, Ni, Ge, Mo, Tc, Ru, Pd, In, Sn, W, Re, Tl and Pb, though seldom with some of them."}, "values": {"volume_Å3_per_atom": 14.71, "density_g_per_cm3": 4.78, "formation_energy_eV_per_atom": -3.033, "band_gap_eV": 4.84, "least_direct_gap_eV": 4.96, "magnetic_order": "none"}, "structure": {"cell": {"a": 8.41, "b": 10.695, "c": 8.422, "beta": 111.22}, "sites": [["Ba", "8f", 0.2259, 0.0428, 0.4734], ["Zn", "4e", 0, 0.7412, 0.25], ["Si", "8f", 0.1144, 0.2822, 0.1372], ["O", "4e", 0, 0.3339, 0.25], ["O", "8f", 0.0284, 0.3535, 0.9552], ["O", "8f", 0.1097, 0.1324, 0.132], ["O", "8f", 0.1981, 0.1566, 0.7639]], "relaxed_in": "r²SCAN+D3", "starting_structure": "a measured one from the Crystallography Open Database", "before_relaxation": {"space_group": "C2/c", "cell": {"a": 8.434, "b": 10.722, "c": 8.436, "beta": 111.3}, "sites": [["Ba", "8f", 0.226, 0.0427, 0.4738], ["Zn", "4e", 0, 0.7414, 0.25], ["Si", "8f", 0.114, 0.2821, 0.137], ["O", "4e", 0, 0.3332, 0.25], ["O", "8f", 0.0284, 0.3528, 0.9561], ["O", "8f", 0.1099, 0.1327, 0.1321], ["O", "8f", 0.1998, 0.1569, 0.7656]]}}, "measured": ["Measured at an unlisted temperature: a = 8.434 Å, b = 10.722 Å, c = 8.436 Å and β = 111.30° (Kaiser and Jeitschko, Zeitschrift für Kristallographie - New Crystal Structures 217, 25, 2002; COD 8100589). The relaxed volume is 0.7% smaller. In the measured cell, the relaxed fractional coordinates put every atom within 0.02 Å of its measured place."], "notes_on_the_results": {"notes": ["Relaxed Ba₂ZnSi₂O₇: space group C2/c, 24 atoms in the primitive cell, 14.71 Å³ per atom, 4.78 g/cm³", "Neighbours: Ba has 8 O at 2.68 to 2.93 Å. Zn has 4 O (2 at 1.94 and 2 at 1.96 Å) [ZnO₄ tetrahedron, angles 100 to 117°]. Si has 4 O (1 at 1.60, 2 at 1.63 and 1 at 1.67 Å) [SiO₄ tetrahedron, angles 103 to 116°]. O1 has 2 Si at 1.67 Å (141° apart) and 2 Ba at 2.93 Å. O2 and O4 have 1 Si at 1.63 Å, 1 Zn at 1.94 to 1.96 Å (Si–O–Zn 117 to 118°) and 2 Ba at 2.72 to 2.83 Å. O3 has 1 Si at 1.60 Å and 3 Ba (1 at 2.68, 1 at 2.80 and 1 at 2.85 Å). The shortest Zn–Si distance is 3.06 Å, Si–Si 3.16 Å, Ba–Si 3.37 Å and Ba–Zn 3.87 Å.", "Formation energy: −3.033 eV per atom, from bcc Ba (space group Im-3m), hcp Zn (space group P6_3/mmc), Si (space group Fd-3m) and O₂ molecules.", "Magnetism: no moments survive from a start with parallel spins.", "Band gap (r²SCAN+D3): 4.84 eV, indirect, from the zone-boundary point k = (0, 1, 0) to Γ. The least direct gap is 4.96 eV, at Γ. Here k is in the reciprocal axes of the conventional cell."]}, "run_times": {"this_calculation": ["The learned potential PET-MAD, first guess at the structure, which DFT may not use (24 atoms): 10 s on 4 vCPUs (Intel Xeon).", "r²SCAN+D3 single point, 2 runs (24 atoms): 8 s (30 k-points, spin-polarised) and 14 s (120 k-points) on 16 vCPUs.", "r²SCAN+D3 relaxation (24 atoms, 30 k-points, 5 steps): 9 s on 16 vCPUs (Intel Xeon).", "r²SCAN+D3 single point with band energies (24 atoms, 30 k-points, bands at 76 k-points): 21 s on 16 vCPUs (AMD EPYC).", "r²SCAN+D3 single point with band energies (24 atoms, 30 k-points, bands at 10 k-points): 12 s on 4 vCPUs (AMD EPYC).", "s-dftd3, D3 dispersion energies at several volumes (24 atoms): 1 s on 4 vCPUs (Intel Xeon).", "Together these used 15 vCPU-minutes."]}}